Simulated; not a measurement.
{"what": "The least recoil energy that knocks Br off a surface, as in sputtering and in the ion step of plasma atomic layer etching", "surface": "a rearranged form of bare monoclinic HfO₂(001), then modified (O replaced by 2 Br: 1 in the cell, or 0.9 per nm²)", "kick": "It's given to the Br atom, along the outward normal.", "series": "Other records change the material, its ending, the modifier, its coverage, the kicked atoms or the angle.", "method": "Born–Oppenheimer molecular dynamics in plane-wave PAW DFT, with r²SCAN in VASP, a cutoff of 400 eV and no dipole correction. It has Γ alone, Gaussian smearing of 0.08 eV, whose free energy it follows, and the PAW files Br, Hf_pv and O.", "search": "The kicked atoms are given one common velocity, and the rest start still, at 0 K. Velocity Verlet moves them on VASP's forces, with no thermostat and a time step that keeps each move under about 0.1 Å. As bonds stretch, the electrons are solved again from spin-polarised starts, and a lower state is taken. A trial near the threshold then goes back to about where that state became the lower. The energy that it still gains is added to the outward motion of the kicked atoms and their ligands. A trial ends once the leading atom has turned back, or has come clear, with whatever it carries, by 2.5 Å more than the covalent radii's sum and at least 4 Å, or by 0.8 Å less once it's over the whole slab and pulled by under 0.2 eV/Å. One that does neither in 1.6 ps or 700 steps, or that nears the slab's next image, counts as not leaving. One that is clear counts as leaving if it has energy to spare. That is its kinetic energy along the normal, less the binding that remains and the numerical drift of the total energy, of which a hot molecule, or one with atoms that weren't kicked, is charged only its rise's share. The binding comes from the slab and the fragment calculated apart, each neutral and as it stands. Kicks are tried until one that takes it off and one that doesn't lie within 6%. That assumes that a stronger kick never does less, which can fail where the atom runs into others or can take them with it. Where that seemed likely, a weaker kick was tried too.", "limits": "This is one site and one direction, and counts only the first flight. What leaves is taken to be neutral, and the electrons stay in their lowest state that was found. Their total spin is free to change, which a real flight may be too quick for, and would then cost more. There are no vibrations, which would spread the threshold, and no spin–orbit coupling, which would lower it for a heavy open-shell atom. It isn't the ion energy at which sputtering begins, since an ion passes on only part of its energy, and that has to be turned outwards.", "check_against_measurements": "Three thresholds in r²SCAN were checked against electron-beam damage. A threshold's largest part is the energy to free an atom, which was checked by 24 elements' cohesive energies, without zero-point or spin–orbit terms. In r²SCAN those are a mean of 0.36 eV (6%) off, and the differences between elements 0.51 eV (25%), of which 94% have the right sign. The three thresholds meet the marks that were set beforehand, and those differences miss theirs, of 20%. Neither check has a surface of this sort, so it's unchecked.", "slab": "Hf₃₂Br₂O₆₃, over 106 Å². The slab was cut from the bulk crystal, with 4 trilayers, of which the lowest is held. Its back is bare and relaxed. All that, and any count in its name, describes the surface as it was first made. A further search with nothing added, on learned potentials and then in DFT, found a rearranged form, which is the start here. Its energy against the first, in eV a cell, is -0.35 in r²SCAN+rVV10, -0.07 in RPBE and -0.15 in rev-vdW-DF2. Back bonds broken: 2 Hf–O. New ones: 2 Hf–O. A real surface needn't have this form. The modified layer is the lowest, in r²SCAN+rVV10 in our DFT code, of those that learned potentials proposed after 4,937 trial structures. A plasma leaves a layer that is less ordered, and often thicker. Its lattice is r²SCAN+rVV10's, from our DFT code. Its free atoms were relaxed in r²SCAN in VASP, to a largest force of 0.04 eV/Å.", "threshold_in_r²SCAN": {"eV": 6.06, "between_eV": [5.998, 6.328], "found": "where the spare energy vanishes, by interpolation", "the_Br_leaves_just_above_it_as": "Br", "ratio_to_the_frozen_removal_energy": 1.1}, "the_kicked_atoms": {"about": "In r²SCAN, before the kick. Bonds are judged by distance, up to 1.25 times the covalent radii's sum, but none is counted between a compound's cations, and only one for an H on a non-metal. Bader's charges scatter by about 0.1 e between like atoms.", "kicked_mass_Da": 79.9, "depth_of_the_Br_under_the_highest_atom_Å": 0.69, "bonds_to_the_rest_Å": {"Br–Hf": [2.73, 2.81, 3.62]}, "Bader_charges_e": {"the_kicked_Br": -0.65, "mean_of_the_atoms_that_hold_it": {"Hf": 2.52}}, "the_slab's_gap_on_these_k_points_eV": 3.99}, "frozen_removal_energy": {"about": "The energy to take the kicked atoms far away with every atom frozen, theirs and the slab's, as single points on the r²SCAN structure. The slab and the free atoms are each neutral, and each the lowest that a few starting spins led to. The other methods start from r²SCAN's electronic states, and only rVV10 has long-range dispersion. Nothing relaxes, so it's more than a desorption energy.", "eV": {"r²SCAN": 5.53, "r²SCAN+rVV10": 5.71, "PBEsol": 5.53, "RPBE": 4.79, "HSE06": 5.33}, "the_methods": "agree that it costs energy", "spread_eV": 0.92, "spread_%_of_r²SCAN's": 16.7, "moments_in_r²SCAN_μB": {"free Br": 1, "the slab that is left": 1.0}}, "trials_in_r²SCAN": [{"kick_eV": 5.998, "outcome": "Br comes clear, but would fall back", "after_fs": 171, "steps_calculated": 70, "highest_rise_Å": 3.83, "kinetic_energy_along_the_normal_eV": 0.67, "binding_that_remains_eV": 0.68, "spare_eV": -0.07, "gained_by_changes_of_spin_state_eV": 0.04, "drift_of_the_total_energy_%_of_the_kick": 1.0}, {"kick_eV": 6.328, "outcome": "Br leaves", "after_fs": 155, "steps_calculated": 65, "highest_rise_Å": 3.83, "kinetic_energy_along_the_normal_eV": 1.02, "binding_that_remains_eV": 0.64, "spare_eV": 0.29, "gained_by_changes_of_spin_state_eV": 0.04, "drift_of_the_total_energy_%_of_the_kick": 1.4}, {"kick_eV": 8.041, "outcome": "Br leaves", "after_fs": 113, "steps_calculated": 44, "highest_rise_Å": 3.78, "kinetic_energy_along_the_normal_eV": 2.79, "binding_that_remains_eV": 0.63, "spare_eV": 2.11, "gained_by_changes_of_spin_state_eV": 0.02, "drift_of_the_total_energy_%_of_the_kick": 0.7}], "the_slowest_flight_that_left": {"about": "In r²SCAN, after the kick of 6.328 eV. The rise, the kinetic energy and the pull are along the normal, for the centre of mass of the kicked atoms with any ligands that hung on them, less any that have broken away. Their moment is that within the PAW spheres, which hold only part of it.", "columns": ["fs", "rise_Å", "kinetic_energy_eV", "the_cell's_potential_energy_eV", "pull_back_eV_per_Å", "moment_μB"], "rows": [[14.59, 0.56, 5.74, 0.58, 1.82, 0.0], [27.07, 1.01, 4.82, 1.49, 2.21, 0.0], [43.81, 1.54, 3.66, 2.6, 2.06, 0.0], [61.81, 2.04, 2.73, 3.51, 1.69, 0.0], [82.81, 2.54, 1.99, 4.25, 1.3, 0.0], [106.81, 3.02, 1.44, 4.77, 0.96, 0.0], [136.81, 3.54, 1.13, 5.08, 0.45, 0.32]], "hardest_pull_eV_per_Å": 2.22, "at_a_rise_of_Å": 1.1, "as_Br_comes_clear": {"angle_from_the_normal_deg": 10, "kinetic_energy_of_its_sideways_motion_eV": 0.03, "kinetic_energy_of_the_slab_eV": 0.16, "largest_move_of_an_atom_of_the_slab_Å": 0.22}}, "least_energy_of_a_particle_that_could_give_the_kick": {"about": "By the kinematics of one elastic head-on collision, from the r²SCAN threshold. They hold only for one direct hit from behind the atom, as by an electron that has crossed a thin foil, and aren't thresholds for a plasma's ions.", "an_ion_eV": {"He": 33.4, "Ne": 9.42, "Ar": 6.82, "Kr": 6.07, "Xe": 6.45}, "an_electron_keV": 187.0}, "tests_of_the_method": {"The frozen removal energy in r²SCAN on a shifted 2×2 mesh": {"eV": 5.57, "difference_eV": 0.04, "difference_%": 0.7}}, "structure": {"about": "In Å, with atoms counted from 0.", "cell": [[10.179, 0.0, 0.0], [0.0, 10.368, 0.0], [0.0, 0.0, 25.0]], "symbols": ["O", "O", "O", "O", "O", "O", "O", "O", "Hf", "Hf", "Hf", "Hf", "Hf", "Hf", "Hf", "Hf", "O", "O", "O", "O", "O", "O", "O", "O", "O", "O", "O", "O", "O", "O", "O", "O", "Hf", "Hf", "Hf", "Hf", "Hf", "Hf", "Hf", "Hf", "O", "O", "O", "O", "O", "O", "O", "O", "O", "O", "O", "O", "O", "O", "O", "O", "Hf", "Hf", "Hf", "Hf", "Hf", "Hf", "Hf", "Hf", "O", "O", "O", "O", "O", "O", "O", "O", "O", "O", "O", "O", "O", "O", "O", "O", "Hf", "Hf", "Hf", "Hf", "Hf", "Hf", "Hf", "Hf", "O", "O", "O", "O", "O", "O", "O", "Br", "Br"], "positions": [[4.043, 3.686, 2.0], [4.043, 8.87, 2.0], [9.132, 3.686, 2.0], [9.132, 8.87, 2.0], [1.29, 1.035, 2.263], [1.29, 6.219, 2.263], [6.38, 1.035, 2.263], [6.38, 6.219, 2.263], [2.806, 4.949, 2.895], [2.806, 10.134, 2.895], [7.896, 4.949, 2.895], [7.896, 10.134, 2.895], [0.106, 2.399, 3.099], [0.106, 7.583, 3.099], [5.196, 2.399, 3.099], [5.196, 7.583, 3.099], [1.55, 3.67, 3.667], [1.55, 8.854, 3.667], [6.64, 3.67, 3.667], [6.64, 8.854, 3.667], [3.633, 1.3, 3.998], [3.633, 6.484, 3.998], [8.723, 1.3, 3.998], [8.723, 6.484, 3.998], [3.915, 3.975, 4.6], [3.916, 9.165, 4.591], [9.013, 3.978, 4.556], [8.999, 9.156, 4.594], [0.862, 1.608, 4.975], [0.867, 6.791, 4.993], [5.954, 1.603, 4.979], [5.955, 6.785, 5.0], [2.465, 2.801, 5.464], [2.464, 7.996, 5.458], [7.566, 2.802, 5.438], [7.542, 8.008, 5.476], [4.733, 0.252, 5.811], [4.747, 5.415, 5.832], [9.841, 0.235, 5.807], [9.832, 5.413, 5.805], [1.241, 4.183, 6.28], [1.228, 9.35, 6.286], [6.301, 4.14, 6.309], [6.299, 9.368, 6.298], [3.172, 1.277, 6.679], [3.188, 6.492, 6.725], [8.285, 1.294, 6.682], [8.264, 6.479, 6.736], [3.607, 3.851, 7.211], [3.562, 9.01, 7.187], [8.702, 3.838, 7.076], [8.631, 9.001, 7.195], [0.492, 1.012, 7.605], [0.415, 6.155, 7.669], [5.568, 1.061, 7.65], [5.529, 6.183, 7.677], [2.046, 4.949, 8.091], [2.047, 10.144, 8.069], [7.178, 4.934, 8.062], [7.134, 10.141, 8.083], [4.464, 2.485, 8.514], [4.277, 7.544, 8.472], [9.488, 2.45, 8.41], [9.355, 7.51, 8.507], [0.947, 3.537, 8.935], [0.694, 8.849, 8.914], [5.987, 3.676, 9.052], [5.776, 8.873, 8.952], [2.924, 1.312, 9.288], [2.717, 6.468, 9.34], [8.014, 1.268, 9.274], [7.749, 6.424, 9.39], [3.223, 3.955, 9.925], [3.068, 9.13, 9.848], [8.467, 3.88, 9.637], [8.152, 9.095, 9.839], [5.289, 1.654, 10.361], [5.076, 6.751, 10.385], [0.23, 1.53, 10.236], [-0.053, 6.754, 10.321], [1.887, 2.528, 10.683], [1.412, 8.046, 10.761], [7.067, 2.661, 10.745], [6.562, 8.066, 10.805], [4.096, 0.182, 10.943], [3.64, 5.64, 11.125], [9.165, 0.157, 10.92], [8.574, 5.513, 11.131], [5.468, 9.386, 11.737], [2.774, 1.249, 11.887], [7.957, 1.29, 11.894], [7.73, 7.044, 11.986], [7.28, 4.23, 11.855], [0.363, -1.001, 11.722], [2.531, 6.951, 11.963], [0.556, 4.212, 12.361], [4.279, 4.128, 13.055]], "held_atoms": [0, 1, 2, 3, 4, 5, 6, 7, 8, 9, 10, 11, 12, 13, 14, 15, 16, 17, 18, 19, 20, 21, 22, 23], "kicked_atoms": [95], "direction_of_the_kick": [0, 0, 1], "moves_of_over_0.2_Å_by_the_end_of_the_trial_at_6.328_eV": {"O 78": [-0.02, 0.11, 0.19], "O 92": [0.14, -0.07, 0.14], "Br 95": [-0.29, -0.02, 3.83]}}, "run_times": ["r²SCAN relaxation in VASP (97 atoms): 1,627 s on 16 vCPUs (AMD EPYC).", "single point in VASP (r²SCAN), 7 runs (96 to 97 atoms): 102 to 1,763 s each on 16 vCPUs (AMD EPYC, Intel Xeon).", "single points of a free atom or molecule in VASP, in several spin states (r²SCAN) (1 atoms): 54 s on 16 vCPUs (AMD EPYC).", "a leg of a r²SCAN trajectory in VASP, 6 runs (97 atoms): 1,800 to 5,666 s each on 16 vCPUs (AMD EPYC, Intel Xeon).", "single points in VASP (r²SCAN, r²SCAN+rVV10, PBEsol, RPBE), 2 runs (96 to 97 atoms): 213 to 515 s each on 16 vCPUs (AMD EPYC, Intel Xeon).", "single points of a free atom or molecule in VASP, in several spin states (r²SCAN, r²SCAN+rVV10, PBEsol, RPBE) (1 atoms): 83 s on 16 vCPUs (AMD EPYC).", "r²SCAN single point in VASP, with Bader's charges by critic2 (97 atoms): 187 s on 16 vCPUs (AMD EPYC).", "single points in VASP (r²SCAN, HSE06), 2 runs (96 to 97 atoms): 723 to 1,556 s each on 16 vCPUs (AMD EPYC, Intel Xeon).", "single points of a free atom or molecule in VASP, in several spin states (r²SCAN, HSE06) (1 atoms): 62 s on 16 vCPUs (Intel Xeon)."]}